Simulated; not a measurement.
{"formula": "Sr2Fe3O3Se2", "space_group": "Pbam", "property": "altermagnetism and spin splitting", "method": {"name": "r²SCAN", "program": "dft", "known_error": "Its classing of a given order agreed with a second analysis for all 137 antiferromagnets in our tests, so it is as sure as the calculated order and structure."}, "notes": ["The remaining notes are on the crystal's structure and ground state.", "r²SCAN can choose the wrong magnetic order, or give one to a crystal that really has none.", "r²SCAN puts the magnetic metals Cr, Fe and Co too low in energy beside many of their compounds, so this crystal's energy above the hull may be too high."], "caution": "The crystal's structure or ground state is in some doubt; see the notes after the results.", "structure": {"cell": {"a": 7.81, "b": 10.266, "c": 3.947}, "sites": [["Sr", "4g", 0.0914, 0.3493, 0], ["Fe", "2a", 0, 0, 0], ["Fe", "4h", 0.2435, 0.5868, 0.5], ["O", "2d", 0, 0.5, 0.5], ["O", "4g", 0.2329, 0.0824, 0], ["Se", "4h", 0.0988, 0.8348, 0.5]], "relaxed_in": "r²SCAN", "starting_structure": "a calculated one from the Open Quantum Materials Database"}, "values": {"is_altermagnet": false, "largest_spin_moment_within_a_sphere_μB": 3.19, "best_other_order_less_best_altermagnet_meV_per_magnetic_atom": -32}, "measured": ["Measured: ordered moment 3.38 μB (for Fe, 20 K, neutron powder diffraction)."], "ground_state": {"method": "r²SCAN", "program": "dft", "energy_above_hull_meV_per_atom": 101, "magnetic_order": "antiferromagnetic"}, "notes_on_the_results": {"notes": ["In the calculated order, spins are opposed in half of the Fe1–Fe2 pairs at 2.95 Å and in all of the Fe1–Fe1 pairs at 3.95 Å. An element's sites are numbered as they come in the structure. The real crystal's pattern can be another.", "It isn't an altermagnet, since a translation takes one spin's atoms to the other's, which makes the two spins' bands the same at every k-point. Of the orders that were searched, the best altermagnet lies 32 meV per Fe higher. That compares the best order of each sort on the structure and k-points of the search's rougher runs, and so leaves out what each gains by relaxing.", "The remaining notes are on the crystal's structure and ground state.", "In its magnetic order, a distortion shifts atoms by up to 0.04 Å, which is averaged out in the structure that is given.", "Without a U, the gap in r²SCAN of a compound with moments on an open d shell can be several times too narrow."]}}